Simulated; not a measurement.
{"formula": "U3Fe4Ge4", "space_group": "Immm", "property": "surface energy and work function", "of": {"face": "(1 0 0)", "termination": "U3Fe4Ge4, with U3Fe4Ge4 at 2.13 Å beneath it as cut"}, "method": {"name": "r²SCAN on a slab", "program": "dft", "known_error": "In our r²SCAN tests on four faces of Fe and Ni, work functions were 0.25 to 1.0 eV too low, and Fe's mean surface energy matched measurement; other magnets' are untested."}, "notes": ["The slab was started in the crystal's magnetic order, and no other was tried at the face.", "Its f electrons can settle in other orbitals than the crystal's, which isn't checked directly. In our tests that moved a metal's surface energy by about 0.1 J/m², and made an oxide's far too high.", "The surface stress is rough: in our test on one face of a metal, it went from 0.8 to 1.9 N/m with the mesh and the thickness.", "The moments are sizes, for each element's outermost atoms, however deep those lie. Each is within a sphere whose radius is about 0.4 of its atom's shortest bond, so a change in that bond at the face changes the value by that alone.", "The cut breaks 17.6 U–Ge (2.93 to 3.12 Å), 8.8 Fe–Ge (2.53 Å) and 8.8 U–Fe (2.99 Å) bonds per nm², for the two new faces together.", "The slab is bare and stoichiometric. A learned potential (PET-OMat) chose its cut and starting positions, from which r²SCAN relaxed it. A reconstruction may have been missed, and no other thickness was tried.", "The values leave out spin–orbit coupling.", "The remaining notes are on the crystal's structure and ground state.", "r²SCAN puts the magnetic metals Cr, Fe and Co too low in energy beside many of their compounds, so one that has been made can seem unstable, most of all where that element is among its competing phases.", "A partly filled 5f shell has several states in r²SCAN, and a calculation can end in one that is up to 0.1 eV per atom above the lowest, with another gap and another ranking of the magnetic orders. In our tests, r²SCAN's volumes for metals with moments on uranium ran from 4% too small to 7% too large.", "DFT can miss strong correlation in the 5f bands of uranium, so the real states at the Fermi level may be quite different.", "r²SCAN can give a metal moments that are too large, or that the real one lacks, and can choose the wrong order."], "caution": "Some of these results are doubtful; see the notes after them.", "structure": {"cell": {"a": 4.266, "b": 6.52, "c": 13.974}, "sites": [["U", "2a", 0, 0, 0], ["U", "4j", 0.5, 0, 0.3643], ["Fe", "8l", 0, 0.3129, 0.3294], ["Ge", "4h", 0, 0.192, 0.5], ["Ge", "4i", 0, 0, 0.2146]], "relaxed_in": "r²SCAN", "starting_structure": "a calculated one from the Materials Project", "slab": {"atoms": 55, "thickness_A": 10.7, "surface_cell": {"a": 6.52, "b": 13.97, "gamma": 90.0}}}, "values": {"surface_energy_J_per_m2": 1.65, "work_function_eV": 3.87, "tensile_surface_stress_averaged_over_directions_N_per_m": 1.8, "outer_atoms_move_out_from_slab_middle_A": {"Ge": 0.1, "Fe": -0.18, "U": -0.05}, "moment_within_spheres_of_topmost_atoms_μB": {"Fe": 2.89, "U": 2.61}, "their_moment_within_spheres_in_the_crystal_μB": {"Fe": 2.69, "U": 2.28}}, "ground_state": {"method": "r²SCAN", "program": "dft", "energy_above_hull_meV_per_atom": 8, "magnetic_order": "ferrimagnetic"}, "notes_on_the_results": {"notes": ["Those differ slightly, which adds to the error of any difference between the runs, and can by itself fail a check.", "The final run, on a finer mesh than the relaxation's, leaves forces of up to 0.10 eV/Å, so the moves are rough.", "The remaining notes are on the crystal's structure and ground state.", "The ground state's moments on uranium are the spins alone, without the orbital moments that spin–orbit coupling brings. The real moments on uranium, and their order, may be quite different, and in many such metals they vanish."]}, "run_times": {"this_property": ["The learned potential PET-OMat, first guess at the structure, which DFT may not use (11 atoms): 8 s on 4 vCPUs (Intel Xeon).", "The learned potential PET-OMat, screening and relaxations of candidate slabs, 3 runs (at most 96 atoms): from 98 s (1 face) to 7.0 min (13 faces) on 16 vCPUs (Intel Xeon), summing to 11 min.", "r²SCAN relaxation in a fixed cell, 3 runs (spin-polarised, cell with vacuum): from 1.9 min (22 atoms, 54 k-points, 6 steps) to 15 min (55 atoms, 20 k-points, 12 steps) on 16 vCPUs (AMD EPYC), summing to 20 min.", "r²SCAN single point, 8 runs (spin-polarised): from 90 s (22 atoms, 117 k-points, cell with vacuum) to 18 min (55 atoms, 42 k-points, cell with vacuum) on 16 vCPUs, summing to 58 min.", "r²SCAN relaxation in a fixed cell (55 atoms, 18 k-points, spin-polarised, cell with vacuum, 12 steps): 2.1 h on 16 vCPUs (AMD EPYC).", "Together these used 57 vCPU-hours.", "These runs were for 4 cuts of its faces together."]}}